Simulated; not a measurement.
{"formula": "La2Ge3", "space_group": "Immm", "property": "Bader charges", "method": {"name": "r²SCAN, with Bader's analysis of the density", "program": "our DFT code", "known_error": "In our tests on over 100 crystals, our DFT code's and VASP's mean charges of an element differed by 0.01 e in the median, and by about 0.3 e at most, in perchlorates, where our DFT code's match a calculation with all the electrons."}, "notes": ["Sites are numbered by element in the order of the structure's list, and are given only where an element's atoms differ by 0.05 e or more.", "A Bader charge is not an oxidation state: in a salt it's usually smaller, and in an alloy it also counts how the atoms share the space.", "Our own script averages the atoms' charges, and gives any maximum of the density on a bond between two like atoms of a non-metal or metalloid to those atoms.", "Electrons between the atoms, as in an electride, count as an atom's unless the density has a maximum there."], "structure": {"cell": {"a": 4.328, "b": 6.459, "c": 9.001}, "sites": [["La", "4i", 0, 0, 0.2753], ["Ge", "2b", 0, 0.5, 0.5], ["Ge", "4g", 0, 0.3014, 0]], "relaxed_in": "r²SCAN", "starting_structure": "a calculated one from the Alexandria database"}, "values": {"mean_charges_e": {"La": 1.42, "Ge": -0.95}, "charges_of_unlike_sites_e": {"Ge1": -0.68, "Ge2": -1.08}, "mean_basin_volumes_Å3": {"La": 23.6, "Ge": 26.2}}, "ground_state": {"method": "r²SCAN", "program": "our DFT code", "energy_above_hull_meV_per_atom": 65, "magnetic_order": "none"}, "notes_on_the_results": {"notes": ["The remaining notes are on the crystal's structure and ground state.", "Another structure of this formula, one built by analogy with a form of La₂Sn₃, in space group P-1, lies 51 meV per atom below the crystal."]}, "run_times": {"this_property": ["Our DFT code, r²SCAN single point with Bader charges (5 atoms, 768 k-points): 24 s on 4 vCPUs (Intel Xeon)."]}}